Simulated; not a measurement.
{"formula": "TiSi2", "space_group": "Fddd", "property": "Raman spectrum", "method": {"name": "harmonic modes at Γ, from force constants by perturbation theory in r²SCAN", "program": "The DFT code, with our own scripts for the modes and their symmetries", "known_error": "In our tests on 8 metals, half of 23 measured Raman lines were met within 2.1%, but three were 13 to 15% off."}, "notes": ["The lines' areas aren't calculated.", "The k-points can move a metal's low modes far: in our tests a denser mesh raised one by half in one metal, and made a large imaginary one real in another.", "The remaining notes are on the crystal's structure and ground state.", "A real form can lie above another if it is made at high pressure or temperature. DFT can also misrank two forms, as r²SCAN puts rutile above anatase, and hcp Co above bcc."], "caution": "Some of these results are doubtful; see the notes after them.", "values": {"lines_allowed_by_symmetry": 9, "strongest_line_cm-1": null, "strongest_line_percent_of_area": null, "strongest_line_efficiency_1e-9_per_cm_per_sr": null, "total_efficiency_1e-9_per_cm_per_sr": null, "lines": [{"frequency_cm-1": 200, "symmetry": "B2g", "kinetic_energy_and_motion": "Si 69%, Ti 31%"}, {"frequency_cm-1": 214, "symmetry": "B1g", "kinetic_energy_and_motion": "Ti 61%, Si 39%"}, {"frequency_cm-1": 252, "symmetry": "Ag", "kinetic_energy_and_motion": "Si 100%; stretches Si–Si and Ti–Si"}, {"frequency_cm-1": 265, "symmetry": "B2g", "kinetic_energy_and_motion": "Ti 69%, Si 31%; stretches Ti–Si"}, {"frequency_cm-1": 269, "symmetry": "B3g", "kinetic_energy_and_motion": "Si 52%, Ti 48%; stretches Si–Si"}, {"frequency_cm-1": 291, "symmetry": "B3g", "kinetic_energy_and_motion": "Si 76%, Ti 24%; stretches Ti–Si"}, {"frequency_cm-1": 342, "symmetry": "B1g", "kinetic_energy_and_motion": "Si 90%; stretches Si–Si"}, {"frequency_cm-1": 391, "symmetry": "B3g", "kinetic_energy_and_motion": "Si 72%, Ti 28%"}, {"frequency_cm-1": 444, "symmetry": "B1g", "kinetic_energy_and_motion": "Si 71%, Ti 29%; stretches Ti–Si"}], "optical_modes_by_where_symmetry_allows_them": {"Raman": "Ag + 3B1g + 2B2g + 3B3g", "infrared": "2B1u + B2u + 2B3u", "neither Raman nor infrared": "Au"}}, "structure": {"origin_choice": 2, "cell": {"a": 4.779, "b": 8.24, "c": 8.514}, "sites": [["Ti", "8a", 0.125, 0.125, 0.125], ["Si", "16f", 0.125, 0.4624, 0.125]], "relaxed_in": "r²SCAN", "starting_structure": "a measured one from the Crystallography Open Database"}, "ground_state": {"method": "r²SCAN", "program": "dft", "energy_above_hull_meV_per_atom": 23, "magnetic_order": "none"}, "notes_on_the_results": {"notes": ["In r²SCAN the crystal has no gap, so any laser would be in resonance.", "A separate calculation of its harmonic spectrum, by frozen waves, found no imaginary mode at its own wavevectors.", "The remaining notes are on the crystal's structure and ground state.", "The crystal lies 23 meV per atom above another structure of this formula, one from the Materials Project in space group Cmcm."]}, "run_times": {"this_property": ["r²SCAN DFPT Γ-point phonons with their ground state (6 atoms, 1,080 k-points): 2.9 min on 16 vCPUs (AMD EPYC)."]}}